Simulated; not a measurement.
{"formula": "SbF3", "space_group": "P4/nmm", "property": "refractive index and optical absorption", "method": {"name": "r²SCAN+rVV10 by independent particles, moved to HSE06's gap, without excitons, local fields, phonons or spin–orbit coupling", "program": "dft", "known_error": "In our tests on 54 crystals with direct gaps over 1.2 eV, it missed the refractive index measured below the gap by 3% on average, while Abbe numbers were about a quarter too high, and absorption near the edge was often only half the measured."}, "notes": ["Local fields would lower the index and the absorption most for light polarised perpendicular to its layers. In our tests on four layered semiconductors, that index less the one within the layers was 0.2 to 0.6 too high, so a large birefringence may be half the real one, and a small one many times too small or of the wrong sign. If p, d or f levels of Sb form a band edge, spin–orbit coupling mixes them, which can shrink the spread between polarisations.", "The onsets rest on HSE06's gap, which is too narrow in such halides, and leave out excitons, which lower a real edge and so take back part of that error. In our tests on five, that gap lay from 1.5 eV under the measured edge of absorption to 0.3 above it.", "The remaining notes are on the crystal's structure and ground state.", "The gap of a halide in r²SCAN+rVV10 is typically 25 to 35% too narrow, by our tests.", "With spin–orbit coupling a gap in r²SCAN+rVV10 is usually too narrow, so it needn't be nearer the real one than the gap without."], "caution": "Some of these results are doubtful; see the notes after them.", "structure": {"origin_choice": 2, "cell": {"a": 5.998, "c": 4.981}, "sites": [["Sb", "2c", 0.25, 0.25, 0.0684], ["F", "2c", 0.25, 0.25, 0.6859], ["F", "4d", 0, 0, 0]], "relaxed_in": "r²SCAN+rVV10", "starting_structure": "a calculated one from the Open Quantum Materials Database"}, "values": {"refractive_index_at_long_wavelengths": 1.58, "electronic_permittivity": 2.49, "refractive_index_at_589_nm": 1.62, "refractive_index_at_589_nm_by_polarisation": {"across c": 1.67, "along c": 1.51}, "birefringence_at_long_wavelengths": 0.135, "birefringence_at_589_nm": 0.158, "abbe_number": 22, "onset_of_direct_absorption_at_1_per_μm_eV": 4.6, "onset_above_band_gap_eV": 0.0, "onset_of_direct_absorption_at_10_per_μm_eV": 4.78, "direct_absorption_at_589_nm_per_μm": 0, "efficiency_of_an_ideal_solar_cell_0.5_μm_thick_by_direct_absorption_percent": 0.0}, "measured": ["Measured on SbF3 (Ama2): refractive index 1.574 (at 589 nm, least principal value).", "Measured on SbF3 (Ama2): refractive index 1.62 (at 589 nm, middle principal value).", "Measured on SbF3 (Ama2): refractive index 1.667 (at 589 nm, greatest principal value).", "Measured on SbF3 (Ama2): refractive index 1.629 (powder, at 589 nm, greatest principal value, grain immersion in white light)."], "ground_state": {"method": "r²SCAN+rVV10", "program": "dft", "energy_above_hull_meV_per_atom": 94, "magnetic_order": "none"}, "notes_on_the_results": {"notes": ["Every transition is moved up by 0.65 eV, which makes the least direct gap 4.60 eV, as in HSE06. That is also its band gap.", "The transition across r²SCAN+rVV10's least direct gap, at Z, is allowed: its Kane energy 2|p|²/m is 6.73 eV, as a mean over polarisations (10 across c and 0.00 along c). That is summed over the 2 transitions within about 0.03 eV of the lowest.", "Some polarisation reaches 1 per μm at 4.60 eV, and at 5.48 eV all of them do, a spread of 0.88 eV. By axis, it is first reached at 4.60 eV across c and 5.48 eV along c.", "Up to 12 eV, the mean ε₂, smoothed, has peaks of 3.6 at 6.4 eV, 1.6 at 9.2 eV and 1.6 at 9.9 eV.", "Spin–orbit coupling, which is left out, narrows the least direct gap by 0.38 eV, and may move the onsets by as much.", "The remaining notes are on the crystal's structure and ground state.", "The crystal lies 94 meV per atom above another structure of this formula, a measured one (COD 1527327) in space group Ama2."]}, "run_times": {"this_property": ["HSE06 single point with band energies (8 atoms, 36 k-points, bands at 3 k-points): 11 s on 16 vCPUs (AMD EPYC).", "r²SCAN+rVV10 single point with independent-particle optics, 2 runs (8 atoms, 96 k-points): 11 s (1 k-point for the optics, 18 empty bands) and 68 s (35 empty bands) on 4 vCPUs (AMD EPYC).", "Together these used 8.2 vCPU-minutes."]}}